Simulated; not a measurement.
{"material": "amorphous Ga₂O₃", "defect": "Cu in place of Ga", "method": "These results are calculated by density functional theory, in the hybrid HSE06 unless a key names another functional. The film is modelled by 6 periodic cells, with no surface, which were chosen from 8 for a low energy and a wide gap. First the learned potential PET-MAD-S 1.6 quenched them from the melt at about 50 K/ps, with springs to keep hot anions from pairing. r²SCAN then aged each by keeping whichever of over 100 local disturbances lowered it, and r²SCAN+rVV10 relaxed it to zero stress. Plain r²SCAN then relaxed its atoms once more. Each site is a random Ga atom of a cell. The film only relaxes about the defect, and isn't melted or annealed with it, so an impurity that was there during growth may be bonded otherwise. Our plane-wave PAW DFT code relaxed each charge at fixed volume and spin, first in r²SCAN (500 eV) from distorted starts and from the neighbouring charges' structures, and then in HSE06 (450 eV) from the best of those, at the k-point (¼, ¼, ¼), with Γ too for the band edges. Spin–orbit coupling and zero-point motion are left out. Charged cells have Kumagai and Oba's correction, and vertical levels that of Gake et al., both in our own code, with the film's dielectric constants from perturbation theory in r²SCAN, at Γ in one to three of its cells.", "known_error": "In our tests, mostly on vacancies, H and main-group guests in oxides and nitrides, a site's thermodynamic level in HSE06 moved by 0.05 eV in VASP at the same structures (root mean square), by 0.2 in a cell four times as large, and by 0.2 with 60% more starts, which moved a mean of six sites by 0.1. Most hardly moved, and a few by 1 eV or more. Those starts moved HSE06's vertical levels by 0.4 eV, and formation energies in both HSE06 and r²SCAN by 0.2, apart from two sites in Si₃N₄. Where we compared them, HSE06's gaps of such cells lay from about 1.5 eV under measured ones (SiO₂ and AlN) to about 1 over (Nb₂O₅), so whether a level near an edge is in a real film's gap isn't settled.", "check_against_measurements": "In HSE06, eleven vertical levels in amorphous oxides were 0.9 eV from measured absorption, photoemission and detrapping energies (root mean square), which misses our bar of 0.6, though an absorption also has the attraction that these leave out. The error in a change was 1.2 eV, against 2.1 for predicting none. HSE06's thermodynamic levels in two silicate glasses failed against redox potentials in melts: under 80% of pairs were in order, and changes were worse than predicting none. A melt compensates each charge and these cells don't, and the errors follow the defect's charge, by about 1 eV for each unit.", "definitions": "A level is the Fermi level at which two relaxed charges are equal in energy, whatever barrier lies between them. A vertical level keeps the atoms of its first charge, and has no attraction between electron and hole. Each method's edges are its own highest filled and lowest empty levels of the same cell with nothing added. They can be tail states, and they and the film's own traps can lie on the miscoordinated atoms that a fast quench leaves. U is the level at which a charge gains an electron less that at which it loses one. It is given only at sites where every carrier is on or beside the defect, and the spin on the Cu changes in both steps with no bond between anions made or broken, so its mean needn't be the difference of the mean levels. A carrier counts as spread if under about half of it lies in a sphere of 15 atoms' volume. So small a cell can't hold a shallow, hydrogen-like state. A state with no unpaired electron is spin-restricted. Each method has its own state of each charge, which is the lowest that it found, except that one with a spread carrier has to be 0.7 eV lower to count, and one with a carrier trapped elsewhere 0.5 eV. Charges that weren't tried can be lower, as the film itself can trap further carriers. A bond is any contact within 0.45 Å of the covalent radii's sum that no third atom bridges at over 80°. Formation energies have the Fermi level at the method's own valence edge, and exchange atoms with fcc Cu and α-Ga. They leave out what the glass itself gained, where undoing the defect shows a gain. If the Cu held all the change, its formal valence would be the charge plus 3. An atom's spin or share is that in its Voronoi cell.", "charges_tried": ["+1", "0", "−1", "−2"], "site": "6 of 6", "place_angstrom": [4.43, 1.13, 6.6], "bonds_of_the_Ga_that_was_there_in_r2scan": "O at 1.83, O at 1.83, O at 1.83, O at 1.92 Å", "the_host_cells_atoms_by_number_of_bonds_in_r2scan": {"Ga": {"4": 22, "5": 18, "6": 2}, "O": {"2": 3, "3": 56, "4": 4}}, "structure_before_relaxing_made_from_the_r2scan_host": {"lattice_angstrom": [[10.767, -0.296, 0.068], [-0.297, 10.896, -0.041], [0.068, -0.041, 10.843]], "positions_angstrom": {"Ga1": [1.14, 9.29, 4.59], "Ga2": [8.13, 7.17, 9.25], "Ga3": [4.79, 4.86, 0.23], "Ga4": [2.76, 0.01, 2.78], "Ga5": [1.93, 0.48, 8.75], "Ga6": [10.46, 2.01, 8.88], "Ga7": [9.62, 10.47, 2.36], "Ga8": [2.63, 6.65, 9.75], "Ga9": [5.37, 4.27, 3.19], "Ga10": [-0.05, 8.77, 7.74], "Ga11": [5.37, 4.88, 6.39], "Ga12": [1.69, 6.55, 6.71], "Ga13": [8.33, 4.07, 7.97], "Ga14": [5.57, 1.28, 2.25], "Ga15": [6.08, 7.31, 3.98], "Ga16": [6.95, 11.04, 4.67], "Ga17": [4.02, 10.32, 0.0], "Ga18": [9.45, 6.31, 5.85], "Ga19": [8.25, 4.19, 0.0], "Ga20": [6.28, 8.05, 6.69], "Ga21": [5.65, 3.15, 8.64], "Ga22": [2.65, 7.14, 3.75], "Ga23": [8.39, 2.48, 2.87], "Ga24": [3.41, 2.12, 11.18], "Ga25": [9.33, 2.96, 5.45], "Ga26": [10.01, 5.32, 2.82], "Ga27": [4.48, 9.49, 4.92], "Ga28": [5.53, 7.92, 10.11], "Ga29": [7.33, 6.42, 1.52], "Ga30": [8.85, 9.33, 5.57], "Ga31": [0.51, 1.8, 3.92], "Ga32": [7.67, 0.89, 7.79], "Ga33": [1.18, 8.7, 1.13], "Ga34": [2.63, 3.78, 7.97], "Ga35": [0.85, 4.3, 10.81], "Ga36": [6.8, 9.46, 1.71], "Ga37": [7.45, 1.35, 10.71], "Ga38": [3.2, 9.1, 7.88], "Ga39": [9.34, 10.01, 10.29], "Ga40": [2.76, 3.79, 5.13], "Ga41": [2.18, 4.18, 2.38], "O42": [0.66, 10.89, 3.37], "O43": [6.39, 8.95, 4.95], "O44": [4.17, 9.08, 9.45], "O45": [4.62, 4.16, 4.86], "O46": [1.85, 3.05, 0.83], "O47": [8.11, 0.2, 9.44], "O48": [8.92, 5.49, 1.32], "O49": [6.5, -0.11, 2.95], "O50": [2.04, 2.83, 3.69], "O51": [9.03, 2.27, 7.66], "O52": [2.38, 5.37, 3.85], "O53": [0.07, 2.28, 5.57], "O54": [6.5, 7.65, 8.47], "O55": [3.31, 2.58, 6.48], "O56": [-0.04, 7.01, 7.15], "O57": [5.67, 0.92, 0.41], "O58": [4.03, 4.42, 1.88], "O59": [1.33, 8.23, 2.96], "O60": [5.92, 6.48, 5.75], "O61": [3.74, 1.43, 2.11], "O62": [6.7, 3.9, 7.17], "O63": [8.67, 10.06, 3.92], "O64": [8.17, 10.5, 0.97], "O65": [7.73, 10.59, 6.42], "O66": [5.39, 0.42, 5.21], "O67": [0.04, 0.58, 9.38], "O68": [8.01, 1.86, 4.66], "O69": [8.22, 2.55, 1.02], "O70": [10.43, 9.47, 0.98], "O71": [10.1, 3.4, 10.07], "O72": [6.35, 2.79, 2.83], "O73": [1.39, 9.46, 8.58], "O74": [2.65, 9.86, 1.26], "O75": [4.5, 3.23, 10.19], "O76": [6.45, 5.7, 3.11], "O77": [9.35, 8.56, 9.07], "O78": [8.32, 7.74, 6.36], "O79": [4.35, 6.46, 10.46], "O80": [1.32, 7.36, -0.02], "O81": [1.92, 4.76, 6.51], "O82": [9.19, 4.58, 6.39], "O83": [7.26, 7.95, 2.61], "O84": [0.71, 5.12, 1.68], "O85": [3.22, 0.03, 7.41], "O86": [4.56, 8.86, 6.66], "O87": [2.82, 10.2, 4.4], "O88": [4.4, 4.49, 7.96], "O89": [2.01, 4.9, 9.48], "O90": [1.53, 2.37, 8.52], "O91": [10.02, 1.42, 2.63], "O92": [5.3, 9.14, 0.75], "O93": [4.32, 7.93, 3.7], "O94": [5.84, 1.42, 7.87], "O95": [7.25, 7.6, 0.01], "O96": [9.37, 3.82, 3.69], "O97": [3.19, 0.66, 10.14], "O98": [7.31, 2.98, 9.57], "O99": [10.65, 9.31, 6.05], "O100": [2.78, 7.21, 8.01], "O101": [6.56, 5.01, 0.49], "O102": [8.53, 5.39, 9.23], "O103": [2.04, 7.79, 5.41], "O104": [9.96, 6.56, 4.15], "Cu105": [4.43, 1.13, 6.6]}}, "gap_in_hse06_ev": 3.7, "gap_in_r2scan_ev": 2.48, "levels": [{"charges": "+1/0", "above_valence_edge_in_hse06_ev": 2.11, "below_conduction_edge_in_hse06_ev": 1.59, "above_valence_edge_in_r2scan_ev": 0.62}, {"charges": "0/−1", "above_valence_edge_in_hse06_ev": 1.58, "below_conduction_edge_in_hse06_ev": 2.12, "above_valence_edge_in_r2scan_ev": 1.29}, {"charges": "−1/−2", "above_valence_edge_in_hse06_ev": 4.15, "below_conduction_edge_in_hse06_ev": -0.45, "above_valence_edge_in_r2scan_ev": 3.07, "notes_on_hse06": ["Here it lies above the conduction edge, so charge −2 is at best metastable."]}, {"charges": "+1/−1", "above_valence_edge_in_hse06_ev": 1.84, "below_conduction_edge_in_hse06_ev": 1.85, "above_valence_edge_in_r2scan_ev": 0.95}], "vertical_levels": [{"from_charge": "+1", "to_charge": "0", "above_valence_edge_in_hse06_ev": 4.24, "below_conduction_edge_in_hse06_ev": -0.54, "notes_on_hse06": ["Here it lies within the conduction band."]}, {"from_charge": "0", "to_charge": "+1", "above_valence_edge_in_hse06_ev": -0.14, "below_conduction_edge_in_hse06_ev": 3.83, "notes_on_hse06": ["Here it lies within the valence band."]}, {"from_charge": "0", "to_charge": "−1", "above_valence_edge_in_hse06_ev": 2.62, "below_conduction_edge_in_hse06_ev": 1.08}, {"from_charge": "−1", "to_charge": "0", "above_valence_edge_in_hse06_ev": 0.52, "below_conduction_edge_in_hse06_ev": 3.18}, {"from_charge": "−1", "to_charge": "−2", "above_valence_edge_in_hse06_ev": 5.34, "below_conduction_edge_in_hse06_ev": -1.64, "notes_on_hse06": ["Here it lies within the conduction band."]}, {"from_charge": "−2", "to_charge": "−1", "above_valence_edge_in_hse06_ev": 2.66, "below_conduction_edge_in_hse06_ev": 1.03}], "u_by_charge_in_hse06_ev": {"−1": 2.57}, "states_in_hse06": [{"charge": "+1", "unpaired_electrons": 1, "carriers": "on or beside the defect", "lowest_of_the_charges_tried_at_fermi_levels": "below 1.84 eV", "formation_energy_in_r2scan_ev": 4.05, "correction_included_in_hse06_ev": 0.14, "bonds_of_the_added_Cu": "O at 1.80, O at 1.90, O at 1.94 Å", "new_bonds_between_anions": ["O55–O85 at 1.45 Å"], "atoms_with_most_spin": [{"atom": "Cu105", "spin": 0.73}], "other_minima": [{"uncorrected_energy_over_this_in_hse06_ev": 1.1, "unpaired_electrons": 3}, {"uncorrected_energy_over_this_in_hse06_ev": 1.3, "unpaired_electrons": 1}], "unpaired_electrons_tried_in_either_method": [1, 3], "starts": {"HSE06": 6, "r²SCAN": 18}, "largest_force_ev_per_angstrom": 0.046, "relaxed_positions_of_atoms_that_moved_over_0.15_angstrom": {"Ga5": [1.91, 0.66, 8.63], "Ga34": [2.51, 3.9, 8.15], "Ga38": [3.24, 8.87, 7.88], "Ga40": [2.58, 3.81, 5.14], "O45": [4.49, 3.96, 4.99], "O49": [6.61, -0.09, 2.84], "O53": [0.16, 2.44, 5.53], "O55": [3.11, 2.33, 6.72], "O60": [5.66, 6.5, 5.81], "O66": [5.53, 0.38, 5.05], "O73": [1.59, 9.68, 8.08], "O80": [1.3, 7.61, -0.15], "O85": [2.56, 0.99, 6.85], "O86": [4.56, 9.05, 6.69], "O88": [4.29, 4.32, 7.93], "O89": [1.96, 4.97, 9.62], "O90": [1.43, 2.54, 8.73], "O97": [3.23, 0.68, 9.97], "Cu105": [4.7, 1.39, 6.28]}}, {"charge": "0", "unpaired_electrons": 2, "carriers": "on or beside the defect", "formation_energy_in_r2scan_ev": 4.67, "bonds_of_the_added_Cu": "O at 1.84, O at 1.85, O at 1.87, O at 1.93 Å", "atoms_with_most_spin": [{"atom": "Cu105", "spin": 1.02}, {"atom": "O85", "spin": 0.33, "from_the_added_atom_angstrom": 1.9, "bonds": "Cu at 1.87, Ga at 1.92, Ga at 1.96 Å"}, {"atom": "O66", "spin": 0.18, "from_the_added_atom_angstrom": 1.8, "bonds": "Cu at 1.84, Ga at 1.91, Ga at 1.92 Å"}, {"atom": "O55", "spin": 0.17, "from_the_added_atom_angstrom": 1.9, "bonds": "Cu at 1.85, Ga at 1.90, Ga at 1.99 Å"}], "other_minima": [{"uncorrected_energy_over_this_in_hse06_ev": 0.44, "unpaired_electrons": 0}], "unpaired_electrons_tried_in_either_method": [0, 2], "starts": {"HSE06": 2, "r²SCAN": 18}, "largest_force_ev_per_angstrom": 0.012}, {"charge": "−1", "unpaired_electrons": 1, "carriers": "on or beside the defect", "lowest_of_the_charges_tried_at_fermi_levels": "above 1.84 eV", "formation_energy_in_r2scan_ev": 5.96, "correction_included_in_hse06_ev": 0.15, "bonds_of_the_added_Cu": "O at 1.85, O at 1.89, O at 1.90, O at 2.31 Å", "atoms_with_most_spin": [{"atom": "Cu105", "spin": 0.78}], "unpaired_electrons_tried_in_either_method": [1], "starts": {"HSE06": 1, "r²SCAN": 13}, "largest_force_ev_per_angstrom": 0.042, "relaxed_positions_of_atoms_that_moved_over_0.15_angstrom": {"O55": [3.06, 2.61, 6.45], "Cu105": [4.24, 1.19, 6.37]}}, {"charge": "−2", "unpaired_electrons": 0, "carriers": "on or beside the defect", "formation_energy_in_r2scan_ev": 9.03, "correction_included_in_hse06_ev": 0.62, "bonds_of_the_added_Cu": "O at 1.89, O at 1.95, O at 2.10 Å", "other_minima": [{"uncorrected_energy_over_this_in_hse06_ev": 0.22, "unpaired_electrons": 0}, {"uncorrected_energy_over_this_in_hse06_ev": 0.61, "unpaired_electrons": 2, "carriers": "some away from the defect"}], "unpaired_electrons_tried_in_either_method": [0, 2], "starts": {"HSE06": 3, "r²SCAN": 12}, "largest_force_ev_per_angstrom": 0.028, "relaxed_positions_of_atoms_that_moved_over_0.15_angstrom": {"Ga14": [5.43, 1.24, 3.17], "Ga16": [7.1, 10.9, 4.64], "Ga21": [5.55, 3.05, 8.47], "Ga23": [8.29, 2.35, 2.83], "Ga24": [3.74, 2.04, 11.23], "Ga34": [2.52, 3.75, 7.83], "Ga35": [0.96, 4.13, 10.73], "Ga37": [7.18, 1.47, 10.64], "O46": [2.11, 3.05, 0.76], "O49": [6.84, 0.09, 2.8], "O50": [1.95, 2.92, 3.61], "O55": [2.95, 2.62, 6.37], "O57": [5.44, 1.01, 0.32], "O61": [3.82, 1.4, 2.32], "O63": [8.78, 9.95, 3.97], "O64": [8.31, 10.31, 1.0], "O66": [5.47, 0.45, 4.88], "O70": [10.58, 9.5, 0.96], "O73": [1.36, 9.37, 8.84], "O80": [1.53, 7.26, 0.18], "O81": [1.81, 4.87, 6.44], "O84": [0.67, 4.94, 1.62], "O85": [2.99, -0.02, 7.41], "O94": [5.96, 1.28, 7.97], "O104": [10.05, 6.39, 4.16], "Cu105": [4.36, 1.47, 6.87]}}]}